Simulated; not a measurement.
{"formula": "CaFe4(PO4)4", "space_group": "P-1", "property": "relaxed structure and formation energy", "method": {"name": "r²SCAN+U (U = 2.5 eV on Fe)", "program": "dft", "known_error": "On oxides and halides with a U in our tests, it missed measured formation enthalpies by 0.03 eV per atom and volumes by 1% on average. Its competing phases and elements may have used any of our builds. Put on one zero, their energies agreed within 0.13 meV per atom in nine of ten, but about one magnetic run in fifty ended in another state."}, "notes": ["The hull is built from a list of measured and predicted phases of these elements, in the same method. Most of those were relaxed by a learned potential and then loosely by DFT, which in a few left the potential's cell as it was.", "The energies of the metals with a U, and of O₂, F₂ and Cl₂, each have a shift that is fitted to measured formation enthalpies.", "A label such as Fe1 counts that element's sites, in the structure's order.", "The formation energy is relative to fcc Ca, Fe's fitted energy, black P (measured enthalpies usually start from red P or else from white P, which lies higher) and O₂'s fitted energy.", "Its gap is called direct or indirect in the zone of the magnetic cell, which is twice as large as the crystal's primitive cell and folds its bands.", "In our tests on oxides, the gap in r²SCAN with a U missed measured ones by 0.5 eV on average, and was about as often too wide as too narrow.", "r²SCAN+U can choose the wrong magnetic order, or give one to a crystal that really has none."], "caution": "Some of these results are doubtful; see the notes after them.", "structure": {"cell": {"a": 5.399, "b": 7.735, "c": 8.495, "alpha": 81.94, "beta": 91.22, "gamma": 105.05}, "sites": [["Ca", "1a", 0, 0, 0], ["Fe", "2i", 0.1362, 0.7216, 0.5292], ["Fe", "2i", 0.4305, 0.6779, 0.0393], ["P", "2i", 0.1351, 0.3519, 0.7995], ["P", "2i", 0.2948, 0.1411, 0.316], ["O", "2i", -0.0624, 0.5718, 0.3694], ["O", "2i", 0.1116, 0.7257, 0.0971], ["O", "2i", 0.1925, -0.0549, 0.3935], ["O", "2i", 0.2658, 0.1977, 0.8021], ["O", "2i", 0.0803, 0.2414, 0.3155], ["O", "2i", 0.3273, 0.4971, 0.8764], ["O", "2i", 0.4767, 0.7563, 0.5958], ["O", "2i", 0.3569, 0.1388, 0.1405]], "relaxed_in": "r²SCAN+U (U = 2.5 eV on Fe)", "before_relaxation": {"source": "a calculated one from the Alexandria database", "space_group": "P-1", "cell": {"a": 5.244, "b": 8.751, "c": 8.881, "alpha": 90.55, "beta": 90.99, "gamma": 106.81}, "sites": [["Ca", "1a", 0, 0, 0], ["Fe", "2i", 0.0368, 0.8136, 0.4988], ["Fe", "2i", 0.4263, 0.6739, 0.0065], ["P", "2i", 0.1068, 0.3027, 0.8304], ["P", "2i", 0.381, 0.1732, 0.3261], ["O", "2i", 0.0003, 0.6744, 0.3284], ["O", "2i", 0.1317, 0.7643, 0.0618], ["O", "2i", 0.1728, 0.0231, 0.3951], ["O", "2i", 0.268, 0.1792, 0.8323], ["O", "2i", 0.2786, 0.3087, 0.393], ["O", "2i", 0.2986, 0.459, 0.8967], ["O", "2i", 0.3313, 0.8139, 0.6247], ["O", "2i", 0.3567, 0.1628, 0.1529]]}}, "values": {"formation_energy_eV_per_atom": -2.307, "energy_above_hull_meV_per_atom": 71, "band_gap_eV": 1.08, "gap_is_direct": true, "least_direct_gap_eV": 1.08, "density_g_per_cm3": 3.15, "volume_Å3_per_atom": 13.57, "magnetic_order": "antiferromagnetic", "kind_of_order_is_decided_in_this_method": true, "net_moment_μB_per_formula_unit": 0.0, "dimensions_of_bonding": 3, "is_polar": false, "nearest_neighbours_Å": {"P–O": 1.53, "Fe–O": 1.87, "Ca–O": 2.34}, "neighbours": {"Ca": "6 O (4 at 2.34 and 2 at 2.39 Å)", "Fe1": "5 O at 1.87 to 2.25 Å", "Fe2": "5 O at 1.94 to 2.21 Å", "P1 and P2": "4 O at 1.53 to 1.56 Å", "O1 and O6": "1 P at 1.53 to 1.56 Å and 2 Fe at 2.02 to 2.25 Å", "O2 and O8": "1 P at 1.54 to 1.55 Å, 1 Fe at 1.94 to 2.07 Å (P–O–Fe 136 to 144°) and 1 Ca at 2.34 to 2.39 Å", "O3, O5 and O7": "1 P at 1.53 to 1.55 Å and 1 Fe at 1.87 to 1.90 Å (P–O–Fe 135 to 165°)", "O4": "1 P at 1.53 Å, 1 Fe at 2.21 Å and 1 Ca at 2.34 Å"}, "shortest_distances_of_other_pairs_Å": {"Fe–Fe": 3.19, "Ca–Fe": 3.41}, "lowest_mixture_of_other_formulas": [{"formula": "Fe7(PO4)6", "space_group": "P-1", "share_of_atoms": 0.699, "formation_energy_eV_per_atom": -2.199, "structure_is_from": "the Materials Project"}, {"formula": "Ca9Fe(PO4)7", "space_group": "R3c", "share_of_atoms": 0.2, "formation_energy_eV_per_atom": -3.115, "structure_is_from": "the Materials Project"}, {"formula": "Fe3(PO4)2", "space_group": "P2_1/c", "share_of_atoms": 0.101, "formation_energy_eV_per_atom": -2.156, "structure_is_from": "the Materials Project"}], "energy_above_that_mixture_meV_per_atom": 71}, "notes_on_the_results": {"notes": ["DFT reaches this structure both by itself and after a learned potential has taken the relaxation's first steps. No distortion of lower symmetry was looked for, except any that an order of spins or orbitals brings, so the crystal may be unstable against one.", "The crystal's relaxation moved far from the starting structure.", "Through its 6 O, Ca shares edges with 2 Fe and 2 P, and corners with 2 Fe and 2 P. Through its 5 O, Fe1 shares an edge with 1 Fe, and corners with 5 P. Through its 5 O, Fe2 shares edges with 1 Ca, 1 Fe and 1 P, and corners with 1 Ca and 3 P. Through its 4 O, P1 shares edges with 1 Ca and 1 Fe, and corners with 4 Fe. Through its 4 O, P2 shares corners with 1 Ca and 4 Fe.", "No other structure of this formula was found to lie lower.", "Occupations of the d shells' natural orbitals, out of 1 for each spin, with U = 2.5 eV on Fe: Fe1, majority 1.00, 0.99 × 4 and minority 0.21, 0.20, 0.14, 0.11, 0.10; Fe2, majority 1.00 × 3, 0.99 × 2 and minority 0.99, 0.10, 0.07, 0.05, 0.04.", "The electrons with a U may settle in several states, and this is the lowest that a search found in this cell."]}, "run_times": {"relaxation_and_ground_state": ["The learned potential PET-OMat, first guess at the structure, which DFT may not use (25 atoms): 15 s on 4 vCPUs (AMD EPYC).", "r²SCAN+U single point, 74 runs: from 9 s (25 atoms, 60 k-points, light settings) to 92 s (50 atoms, 56 k-points, spin-polarised) on 16 vCPUs, summing to 40 min.", "r²SCAN+U search for the lowest filling of the orbitals, 2 runs (25 atoms, 6 k-points, spin-polarised, light settings): 2.2 to 3.0 min each on 4 vCPUs (AMD EPYC).", "r²SCAN+U search for the lowest filling of the orbitals, 2 runs (50 atoms, 6 k-points, spin-polarised, light settings): 39 s to 3.8 min each on 16 vCPUs (AMD EPYC).", "r²SCAN+U relaxation, 15 runs (spin-polarised): from 22 s (50 atoms, 18 k-points, 2 steps) to 2.7 min (25 atoms, 112 k-points, 12 steps) on 16 vCPUs (AMD EPYC), summing to 21 min.", "r²SCAN+U single point, 44 runs (spin-polarised): from 2.1 min (25 atoms, 72 k-points, light settings) to 18 min (25 atoms, 128 k-points) on 16 vCPUs, summing to 4.1 h.", "r²SCAN+U single point (50 atoms, 64 k-points, spin-polarised): 15 min on 32 vCPUs (AMD EPYC).", "r²SCAN+U single point, with its SCF unconverged (50 atoms, 64 k-points, spin-polarised): 11 min on 16 vCPUs (AMD EPYC).", "r²SCAN+U single point with band energies, 2 runs (50 atoms, 64 k-points, spin-polarised): 88 s (bands at 14 k-points) and 1.7 min (bands at 68 k-points) on 16 vCPUs (AMD EPYC).", "Together these used 96 vCPU-hours."]}}